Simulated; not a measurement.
{"formula": "CaPd6Pt6", "space_group": "Immm", "property": "optical response and colour of a metal", "method": {"name": "r²SCAN", "program": "dft", "known_error": "In our tests on 21 metals, its reflectance near 633 nm missed the measured one by 4 percentage points in the median, but by 19 to 28 in copper, TiN and AuAl₂, and in an earlier test by 38 in VN."}, "notes": ["The spectrum is that of independent particles, without local fields or spin–orbit coupling. The free electrons' damping isn't calculated, but taken as 0.1 eV. The transitions between bands are smeared by 0.1 eV, and their lifetimes, which would smooth peaks and dips, are left out.", "A reflectance is a flat surface's at normal incidence, and the colour is that of its mirror reflection in daylight. They and ε are means over polarisations. The film is free-standing and has that mean ε, and the sunlight is AM1.5G. The sphere is far smaller than the wavelength, and a value for a range is a mean over photon energy.", "The lowest plasmon is taken as the first energy at which ε₁ rises through zero with an ε₂ under 2, or under 5 if that zero is sharp. The strongest peak of energy loss can lie far higher."], "structure": {"cell": {"a": 5.289, "b": 8.979, "c": 9.099}, "sites": [["Ca", "2a", 0, 0, 0], ["Pd", "4g", 0, 0.3478, 0], ["Pd", "4i", 0, 0, 0.348], ["Pd", "4j", 0.5, 0, 0.1984], ["Pt", "4h", 0, 0.2689, 0.5], ["Pt", "8k", 0.25, 0.25, 0.25]], "relaxed_in": "r²SCAN", "starting_structure": "a calculated one from the Alexandria database"}, "values": {"unscreened_plasma_energy_of_free_electrons_eV": 4.06, "least_unscreened_plasma_energy_over_polarisations_eV": 3.68, "polarisation_of_plasmon_and_onset": "along a", "lowest_plasmon_eV": 7.74, "interband_onset_eV": null, "reflectance_percent": {"450 nm": 59, "550 nm": 64, "633 nm": 69, "650 nm": 70}, "permittivity_at_633_nm": {"ε1": -13, "ε2": 18}, "interband_ε2": {"0.5 eV": 137, "0.75 eV": 80, "1 eV": 54, "1.25 eV": 41, "1.5 eV": 28, "2 eV": 17, "3 eV": 13, "5 eV": 5.4}, "plasmonic_quality_−ε1/ε2_at_633_nm": 0.72, "colour_CIELAB": {"L*": 84, "a*": 2, "b*": 4, "C*": 4}, "sunlight_absorbed_by_an_opaque_piece_percent": 28, "daylight_through_a_10_nm_film_percent": 24, "width_of_hyperbolic_range_eV": 0.0, "absorption_of_a_small_sphere_in_water_um2_per_um3": {"400 to 700 nm": 16, "700 to 1350 nm": 3.0}, "mean_interband_ε2_from_800_to_2500_nm": 61}, "ground_state": {"method": "r²SCAN", "program": "dft", "energy_above_hull_meV_per_atom": 44, "magnetic_order": "none"}, "notes_on_the_results": {"notes": ["The free electrons' plasma energy is 4.06 eV (4.6 along a, 3.7 along b and 3.9 along c). The plasmon is given for light polarised along a, where the crystal conducts best. With the transitions between bands, the lowest plasmon lies at 7.74 eV, where that polarisation's ε₁ rises through zero and ε₂, with the free electrons' part, is 2.0. By axis, the lowest plasmons are: 7.74 eV along a, none under 8 eV (a zero at 6.92 eV is too damped) along b and none under 8 eV (a zero at 7.26 eV is too damped) along c.", "For light polarised along a, the ε₂ of the transitions between bands is already over 1 at 0.3 eV, the lowest energy that is looked at, so no onset is given. A clear window, in which it stays under 1 just above the plasmon, is looked for only where the plasmon lies under 5 eV.", "At 633 nm, depending on the polarisation, it reflects 67% along a, 68% along b and 71% along c, a contrast of 5 points by the unrounded values.", "The absorption of a small sphere of it in water has no strong, clear peak between 0.5 and 5 eV, but rises to 98 μm² per μm³ by 5 eV. The sphere's plasmon needs ε₁ near −3.5 and a small ε₂.", "From 6.93 eV to 7.74 eV, ε₁ is negative for one polarisation and positive for another. But to count as hyperbolic it has to be larger in size than ε₂ in both, and no such range is 0.05 eV wide. Within that stretch it comes nearest at 7.12 eV, where ε is −0.55 + 2.3i along a, 0.48 + 2.2i along b and −0.21 + 2.1i along c."]}, "run_times": {"this_property": ["r²SCAN single point with independent-particle optics (13 atoms, 320 k-points, 80-point k-mesh for the optics, 245 bands, k·p interpolation between the k-points): 3.9 min on 4 vCPUs (Intel Xeon)."]}}